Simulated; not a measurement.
{"formula": "Mn2Fe4Ge2C", "space_group": "Fmmm", "property": "band gap", "method": {"name": "HSE06, without phonons or spin–orbit coupling", "program": "dft", "known_error": "In our tests HSE06 closed several narrow gaps, of up to 0.3 eV, and an optical one of 0.75 eV. A zero can also be false where the real crystal has a lower symmetry."}, "notes": ["The remaining notes are on the crystal's structure and ground state.", "r²SCAN puts the magnetic metals Cr, Fe and Co too low in energy beside many of their compounds, so one that has been made can seem unstable, most of all where that element is among its competing phases.", "r²SCAN can give a metal moments that are too large, or that the real one lacks, and can choose the wrong order."], "caution": "The crystal's structure or ground state is in some doubt; see the notes after the results.", "structure": {"cell": {"a": 6.829, "b": 7.786, "c": 8.187}, "sites": [["Mn", "8i", 0, 0, 0.2389], ["Fe", "8g", 0.2897, 0, 0], ["Fe", "8h", 0, 0.2473, 0], ["Ge", "8f", 0.25, 0.25, 0.25], ["C", "4a", 0, 0, 0]], "relaxed_in": "r²SCAN", "starting_structure": "a calculated one from the Alexandria database"}, "values": {"band_gap_eV": 0.0}, "ground_state": {"method": "r²SCAN", "program": "dft", "energy_above_hull_meV_per_atom": 135, "band_gap_eV": 0.0, "magnetic_order": "antiferromagnetic"}, "notes_on_the_results": {"notes": ["The remaining notes are on the crystal's structure and ground state.", "The crystal's relaxation began in space group I4/mmm with 9 atoms in the primitive cell, and didn't keep that symmetry.", "Against the structure on which the magnetic orders were first compared, the lowest one's relaxation strains the crystal by up to 7.2% and shifts atoms by up to 0.18 Å."]}, "run_times": {"this_property": ["HSE06 single point with band energies (18 atoms, 64 k-points, bands at 8 k-points, spin-polarised): 79 s on 16 vCPUs (AMD EPYC).", "HSE06 single point (18 atoms, 64 k-points, spin-polarised): 46 s on 16 vCPUs (AMD EPYC).", "Together these used 33 vCPU-minutes."]}}